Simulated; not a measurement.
{"formula": "Y7C3OI6", "space_group": "Pmma", "property": "band gap", "method": {"name": "HSE06, without phonons or spin–orbit coupling, but for the values that name the coupling", "program": "dft", "known_error": "In our tests HSE06 closed several narrow gaps, of up to 0.3 eV, and an optical one of 0.75 eV. A zero can also be false where the real crystal has a lower symmetry."}, "notes": ["The calculation keeps the crystal's symmetry, so it could miss a gap that needs orbitals or charges to order, or atoms to pair."], "values": {"band_gap_eV": 0.0, "band_gap_with_spin_orbit_eV": 0.0}, "structure": {"cell": {"a": 22.486, "b": 3.841, "c": 10.833}, "sites": [["Y", "2e", 0.25, 0, 0.0127], ["Y", "4i", 0.0307, 0, 0.1442], ["Y", "4j", 0.1054, 0.5, 0.9318], ["Y", "4j", 0.166, 0.5, 0.2107], ["C", "2b", 0, 0.5, 0], ["C", "4i", 0.1373, 0, 0.0776], ["O", "2f", 0.25, 0.5, 0.1137], ["I", "2e", 0.25, 0, 0.3888], ["I", "2f", 0.25, 0.5, 0.7913], ["I", "4i", 0.0921, 0, 0.7103], ["I", "4j", 0.0593, 0.5, 0.3738]], "relaxed_in": "r²SCAN+rVV10", "starting_structure": "a calculated one from the Materials Project"}, "ground_state": {"method": "r²SCAN+rVV10", "program": "dft", "energy_above_hull_meV_per_atom": 0, "band_gap_eV": 0.0, "band_gap_with_spin_orbit_eV": 0.0, "magnetic_order": "none"}, "notes_on_the_results": {"notes": ["When HSE06 is made self-consistent with spin–orbit coupling, there is still no gap.", "The remaining notes are on the crystal's structure and ground state.", "The ground state's Fermi level lies about 0.4 eV above a gap of about 1.1 eV, with 2 electrons between them for every 34 atoms."]}, "run_times": {"this_property": ["HSE06 single point with band energies (34 atoms, 10 k-points, bands at 11 k-points): 83 s on 32 vCPUs (Intel Xeon).", "r²SCAN+SOC single point with band energies (34 atoms, 36 k-points, with a search for the band edges over many further k-points): 56 s on 16 vCPUs (AMD EPYC).", "HSE06+SOC single point with band energies (34 atoms, 10 k-points, bands at 2 k-points): 31 min on 8 vCPUs (Intel Xeon).", "r²SCAN single point (34 atoms, 12 k-points): 38 s on 4 vCPUs (Intel Xeon).", "r²SCAN single point (34 atoms, 112 k-points): 21 s on 16 vCPUs (AMD EPYC).", "r²SCAN single point with band energies (34 atoms, 48 k-points, bands at 72 k-points): 34 s on 16 vCPUs (AMD EPYC).", "Together these used 5.4 vCPU-hours."]}}